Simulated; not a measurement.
{"formula": "ScW4Mo5", "space_group": "P4/mmm", "property": "relaxed structure and formation energy", "method": {"name": "r²SCAN", "program": "dft", "known_error": "On alloys and other crystals with few anions or none in our tests, it missed measured formation enthalpies by 0.05 eV per atom and volumes by 1.5% on average. Its competing phases and elements may have used any of our builds. Put on one zero, their energies agreed within 0.13 meV per atom in nine of ten, but about one magnetic run in fifty ended in another state."}, "notes": ["A learned potential took the relaxation's first steps, and DFT finished it. No distortion of lower symmetry was looked for, except any that an order of spins or orbitals brings, so the crystal may be unstable against one.", "The values with spin–orbit coupling rest on a further run, with no atom moved. All the others leave it out.", "The hull is built from a list of measured and predicted phases of these elements, in the same method. Most of those were relaxed by a learned potential and then loosely by DFT, which in a few left the potential's cell as it was.", "In our tests the cohesive energies of 22 transition metals missed by 0.4 eV per atom on average, and a compound carries its elements' errors in proportion.", "The states at the Fermi level are averaged over about 0.1 eV.", "A label such as W1 counts that element's sites, in the structure's order.", "Our list of phases has no other structure of this formula, so none was compared."], "values": {"formation_energy_eV_per_atom": 0.036, "energy_above_hull_meV_per_atom": 42, "cohesive_energy_eV_per_atom": 6.37, "band_gap_eV": 0.0, "states_at_fermi_level_per_eV_per_atom": 0.51, "unenhanced_sommerfeld_coefficient_mJ_per_K2_per_mol_of_atoms": 1.21, "density_g_per_cm3": 12.91, "volume_Å3_per_atom": 16.2, "magnetic_order": "none", "formation_energy_with_spin_orbit_eV_per_atom": 0.045, "band_gap_with_spin_orbit_eV": 0.0, "states_at_fermi_level_with_spin_orbit_per_eV_per_atom": 0.53, "dimensions_of_bonding": 3, "is_polar": false, "nearest_neighbours_Å": {"W–Mo": 2.68, "Sc–Mo": 2.9}, "neighbours": {"Sc": "8 Mo at 2.90 Å, 4 Sc at 3.17 Å and 2 W at 3.30 Å", "W1": "8 Mo (4 at 2.68 and 4 at 2.77 Å), 5 W (4 at 3.17 and 1 at 3.18 Å) and 1 Sc at 3.30 Å", "W2": "8 Mo (4 at 2.72 and 4 at 2.74 Å) and 6 W (1 at 3.16, 4 at 3.17 and 1 at 3.18 Å)", "Mo1": "8 W at 2.74 Å and 6 Mo (2 at 3.13 and 4 at 3.17 Å)", "Mo2": "4 W at 2.68 Å, 4 Sc at 2.90 Å and 5 Mo (1 at 3.09 and 4 at 3.17 Å)", "Mo3": "8 W (4 at 2.72 and 4 at 2.77 Å) and 6 Mo (1 at 3.09, 1 at 3.13 and 4 at 3.17 Å)"}, "lowest_mixture_of_other_formulas": [{"formula": "WMo", "space_group": "Pm-3m", "share_of_atoms": 0.8, "formation_energy_eV_per_atom": -0.008, "structure_is_from": "OQMD"}, {"formula": "Mo", "share_of_atoms": 0.1}, {"formula": "Sc", "share_of_atoms": 0.1}], "energy_above_that_mixture_meV_per_atom": 42}, "structure": {"cell": {"a": 3.17, "c": 16.129}, "sites": [["Sc", "1a", 0, 0, 0], ["W", "2g", 0, 0, 0.2048], ["W", "2g", 0, 0, 0.4019], ["Mo", "1d", 0.5, 0.5, 0.5], ["Mo", "2h", 0.5, 0.5, 0.1142], ["Mo", "2h", 0.5, 0.5, 0.3058]], "relaxed_in": "r²SCAN", "before_relaxation": {"source": "a calculated one from the Alexandria database", "space_group": "P4/mmm", "cell": {"a": 3.183, "c": 16.193}, "sites": [["Sc", "1a", 0, 0, 0], ["W", "2g", 0, 0, 0.2042], ["W", "2g", 0, 0, 0.4016], ["Mo", "1d", 0.5, 0.5, 0.5], ["Mo", "2h", 0.5, 0.5, 0.1131], ["Mo", "2h", 0.5, 0.5, 0.3055]]}}, "notes_on_the_results": {"notes": ["The formation energy is relative to hcp Sc (ferromagnetic in r²SCAN, unlike the real metal; the moments lower that metal by about 40 meV per Sc atom), bcc W and bcc Mo.", "No lower state came from starting with parallel or opposed spins."]}, "run_times": {"relaxation_and_ground_state": ["The learned potential PET-MAD, first guess at the structure, which DFT may not use (10 atoms): 11 s on 4 vCPUs (AMD EPYC).", "r²SCAN single point, 7 runs (10 atoms): from 11 s (256 k-points, light settings) to 22 s (256 k-points, spin-polarised, light settings) on 4 vCPUs (AMD EPYC), summing to 2.1 min.", "r²SCAN single point, 4 runs (20 atoms, 128 k-points, spin-polarised, light settings): 12 to 17 s each on 16 vCPUs (AMD EPYC), summing to 56 s.", "r²SCAN relaxation, 2 runs (10 atoms): 9 s (256 k-points, 5 steps) and 11 s (512 k-points, 4 steps) on 16 vCPUs (AMD EPYC).", "r²SCAN single point with band energies (10 atoms, 288 k-points, bands at 162 k-points): 10 s on 16 vCPUs (AMD EPYC).", "r²SCAN single point with density of states (10 atoms, 162 k-points, 1,296-point k-mesh for the density of states): 18 s on 4 vCPUs (AMD EPYC).", "r²SCAN+SOC single point with density of states (10 atoms, 162 k-points, 1,296-point k-mesh for the density of states): 28 s on 16 vCPUs (AMD EPYC).", "Together these used 41 vCPU-minutes."]}}